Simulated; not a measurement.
{"formula": "Ba2P2Se6", "space_group": "P2_1/c", "property": "band gap under pressure", "method": {"name": "r²SCAN+rVV10, from cells of slightly less and more volume with the shape and atoms relaxed, at 0 K", "program": "dft", "known_error": "In our tests of r²SCAN on nine mostly stiff crystals without moments, the gap's dE/d ln V was on average 1.0 eV from the measured one and its dE/dP 7 meV per GPa, though a soft crystal's error per GPa can be many times that."}, "notes": ["The remaining notes are on the crystal's structure and ground state.", "The gap in r²SCAN+rVV10 is typically 20 to 30% too narrow, by our tests."], "caution": "Some of these results are doubtful; see the notes after them.", "values": {"gap_slope_with_pressure_meV_per_GPa": -17.1, "gap_slope_with_log_volume_eV": 0.47, "least_direct_gap_slope_with_log_volume_eV": -0.8, "hydrostatic_bulk_modulus_GPa": 27.4}, "structure": {"cell": {"a": 7.045, "b": 7.857, "c": 12.437, "beta": 123.68}, "sites": [["Ba", "4e", 0.2099, 0.0921, 0.2499], ["P", "4e", 0.1049, 0.6117, 0.0598], ["Se", "4e", 0.1455, 0.2022, 0.9633], ["Se", "4e", 0.2839, 0.7063, 0.9734], ["Se", "4e", 0.3257, 0.5175, 0.2571]], "relaxed_in": "r²SCAN+rVV10", "starting_structure": "a measured one from the Crystallography Open Database"}, "ground_state": {"method": "r²SCAN+rVV10", "program": "dft", "energy_above_hull_meV_per_atom": 0, "band_gap_eV": 2.54, "magnetic_order": "none"}, "notes_on_the_results": {"notes": ["With 2% less and more volume (steps of 0.02 in ln V), and the shape and atoms relaxed, the pressure changes by +0.58 and −0.52 GPa, which is a bulk modulus of 27.4 GPa. Each 1% of volume changes a by 0.26%, b by 0.64% and c by 0.12%, and the angles too.", "The r²SCAN+rVV10 gap changes by −10 meV when squeezed and by +9 meV when stretched, so dE/d ln V is 0.47 eV and dE/dP is −17.1 meV per GPa.", "The least direct gap changes by +16 meV when squeezed and by −16 meV when stretched, so its dE/d ln V is −0.80 eV and its dE/dP is 29.3 meV per GPa.", "A slope of under 1 eV in the volume is within the method's error, so even its sign is unsure.", "The remaining notes are on the crystal's structure and ground state.", "Learned potentials relaxed some other structures of this formula and put them higher, and DFT didn't calculate them, so one may still be lower."]}, "run_times": {"this_property": ["r²SCAN+rVV10 relaxation in a fixed cell, 9 runs (20 atoms, 72 k-points): from 16 s (1 step) to 50 s (5 steps) on 16 vCPUs (AMD EPYC), summing to 5.0 min.", "r²SCAN+rVV10 single point with band energies, 3 runs (20 atoms, 24 k-points, bands at 41 k-points): 13 to 19 s each on 16 vCPUs (AMD EPYC), summing to 50 s.", "Together these used 93 vCPU-minutes."]}}